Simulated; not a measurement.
{"material": "Pmmn Ag₃Sn(001) on Pm-3m TiTc(100)", "family": "joints between two conductors", "design": {"substrate": "TiTc", "film": "Ag3Sn", "fit": 1}, "method": "One abrupt interface between two stoichiometric slabs in vacuum, at 0 K, with the film strained to the substrate. Indices are on the axes of each space group's standard setting. Each crystal was relaxed beforehand in r²SCAN+rVV10 in VASP. The learned potential PET-MAD ranked its faces and endings, and with D3 chose the arrangement, and but for magnetic metals and some other magnets set the film's thinning and inner displacements and each slab's far face, which DFT holds as they are. r²SCAN+rVV10 in our DFT code (PAW, 480 eV, dipole correction) relaxed up to 6 Å on each side of the interface, and the same atoms of each slab alone, for up to three pairs of endings. The values are those of the pair with the highest work of separation less the cost of its two cuts, which is the potential's less what the bare slabs gain in DFT.", "check_against_measurements": {"summary": "The works were compared with published values for 30 pairs. The 6 pairs of solid elements, whose values rest on estimated surface energies, were 0.27 J/m² off (root mean square), but the 24 of a metal on a carbide, nitride or boride, mostly measured as liquid drops and then raised by 28% (the median by which the solid metals' calculated surface energies exceed their liquids' measured surface tensions), were 1.3 J/m² too high on average, and their differences hardly beat predicting none (1.15 against 1.26 J/m²). The work functions of 41 faces, nearly all of elements, were 0.31 eV off, and 0.11 eV too low on average. Works between other compounds, and the distance, are unchecked. About a fifth of the library was added after this comparison: most of its magnets, ordered alloys and semimetals, every crystal of over 24 atoms, and those with Pr, Nd or a noble gas.", "properties": {"work of separation": {"bar": "missed, with an error in a change of 1.18 J/m², against a bar of 0.45 and 1.44 for predicting no change", "least_change_taken_as_resolved": "1.45 J/m²"}, "contact potential": {"bar": "missed, with an error in a change of 0.41 eV, against a bar of 0.30 and 0.82 for predicting no change", "least_change_taken_as_resolved": "0.45 eV"}}}, "warnings": ["Nothing tests whether the two crystals would react, or whether this interface could be grown. Other faces, endings or oxygen contents can give very different values."], "substrate": {"formula": "TiTc", "space_group": "Pm-3m", "lattice_lengths_A": [3.088, 3.088, 3.088], "face": "(100)", "cells_in_the_ending": 1, "outer_planes_before_relaxing": "Tc, Ti at 1.5 Å", "bare_work_function_eV": 4.26}, "film": {"formula": "Ag3Sn", "space_group": "Pmmn", "lattice_lengths_A": [4.764, 6.022, 5.165], "face": "(001)", "cells_in_the_ending": 1, "outer_planes_before_relaxing": "AgSn, Ag₂ at 0.9 Å, Ag₂ at 2.6 Å", "note": "The lattice lengths are the unstrained crystal's, and the bare levels the strained film's.", "bare_work_function_eV": 4.39}, "fit": "2 cells of Ag₃Sn(001) on 6 of TiTc(100), with [010] along [010], in 57.2 Å² and 96 atoms; the film is strained by +2.6% and −2.8% in the plane and +0.1% along its normal", "values": {"work_of_separation_J_per_m2": 3.44, "shortest_distance_across_A": 2.77, "contact_potential_eV": 0.13}, "standard_errors": {}, "definitions": {"work_of_separation_J_per_m2": "The energy to part the interface into two relaxed slabs, with the film still strained.", "shortest_distance_across_A": "The shortest distance between an atom of the substrate and one of the film.", "contact_potential_eV": "The film's work function less the substrate's, on the bare faces that join."}, "search": ["the learned potential PET-MAD, with D3's dispersion, relaxed 32 placings of 2 pairs of endings, and has a work of separation of 3.33 J/m² for this one", "TiTc ends, before relaxing and in one cell of its face, in Tc, Ti at 1.5 Å", "Ag₃Sn ends, before relaxing and in one cell of its face, in AgSn, Ag₂ at 0.9 Å, Ag₂ at 2.6 Å"], "other_endings": ["in the same DFT with TiTc ending in Ti, Tc at 1.5 Å, which ranks 1.10 J/m² behind: contact potential +1.04 eV and work of separation 2.52 J/m² (its joined cell's furthest atom, of Ag, moved 0.32 Å)"], "bonding": "shortest distance across 2.77 Å (Sn–Tc, the film's atom first); contacts within 1.17 times their covalent radii and 0.7 Å of both atoms' shortest: Sn–Tc 14.0 per nm² at 2.77–2.98 Å, Ag–Tc 24.5 per nm² at 2.77–3.10 Å, Sn–Ti 3.5 per nm² at 2.95 Å", "structure": {"cell_A": [[6.176, 0.0, 0.0], [0.0, 9.264, 0.0], [0.0, 0.0, 40.32]], "symbols": "Ti Tc Ti Tc Ti Tc Ti Tc Ti Tc Ti Tc Ti Tc Ti Tc Ti Tc Ti Tc Ti Tc Ti Tc Ti Tc Ti Tc Ti Tc Ti Tc Ti Tc Ti Tc Ti Tc Ti Tc Ti Tc Ti Tc Ti Tc Ti Tc Sn Ag Ag Ag Ag Ag Ag Sn Sn Ag Ag Ag Ag Ag Ag Sn Sn Ag Ag Ag Ag Ag Ag Sn Sn Ag Ag Ag Ag Ag Ag Sn Sn Ag Ag Ag Ag Ag Ag Sn Sn Ag Ag Ag Ag Ag Ag Sn", "substrate_atoms": 48, "positions_from_the_learned_potential_A": [[0.01, 9.26, 7.03], [1.55, 1.54, 8.31], [0.0, 0.0, 9.95], [1.55, 1.54, 11.44], [0.0, 0.02, 13.03], [1.53, 1.55, 14.65], [0.0, 9.25, 16.19], [1.87, 1.55, 17.78], [0.01, 3.09, 7.03], [1.55, 4.63, 8.31], [0.0, 3.09, 9.95], [1.55, 4.63, 11.44], [0.0, 3.07, 13.03], [1.53, 4.6, 14.52], [6.17, 3.11, 16.19], [1.69, 5.0, 17.62], [0.01, 6.17, 7.03], [1.55, 7.72, 8.31], [0.0, 6.18, 9.95], [1.55, 7.72, 11.44], [0.0, 6.18, 12.95], [1.53, 7.75, 14.52], [0.0, 6.18, 15.91], [1.72, 7.35, 17.63], [3.1, 9.26, 7.03], [4.64, 1.54, 8.31], [3.09, 0.0, 9.95], [4.64, 1.54, 11.44], [3.09, 0.02, 13.0], [4.65, 1.54, 14.65], [3.09, 9.22, 16.05], [4.3, 1.54, 17.78], [3.1, 3.09, 7.03], [4.64, 4.63, 8.31], [3.09, 3.09, 9.95], [4.64, 4.63, 11.44], [3.09, 3.07, 13.0], [4.65, 4.6, 14.52], [3.09, 3.15, 16.05], [4.48, 5.01, 17.62], [3.1, 6.17, 7.03], [4.64, 7.72, 8.31], [3.09, 6.18, 9.95], [4.64, 7.72, 11.44], [3.09, 6.18, 12.9], [4.66, 7.75, 14.52], [3.09, 6.18, 15.73], [4.47, 7.35, 17.62], [3.07, 1.56, 33.29], [6.16, 1.55, 33.04], [4.58, 8.5, 32.42], [1.57, 8.5, 32.42], [4.58, 1.55, 30.66], [1.56, 1.55, 30.66], [3.07, 8.5, 29.87], [6.16, 8.5, 29.82], [3.07, 1.55, 28.08], [6.16, 1.55, 28.06], [4.62, 8.5, 27.22], [1.53, 8.5, 27.22], [4.62, 1.55, 25.52], [1.53, 1.55, 25.52], [3.07, 8.5, 24.68], [6.16, 8.5, 24.66], [3.08, 1.55, 22.97], [6.17, 1.55, 22.98], [4.66, 8.43, 22.03], [1.49, 8.43, 22.03], [4.65, 1.55, 20.59], [1.52, 1.55, 20.6], [3.08, 8.72, 19.6], [0.0, 8.87, 19.17], [3.07, 6.19, 33.29], [6.16, 6.18, 33.04], [4.58, 3.87, 32.42], [1.57, 3.87, 32.42], [4.58, 6.18, 30.66], [1.56, 6.18, 30.66], [3.07, 3.86, 29.87], [6.16, 3.86, 29.82], [3.07, 6.18, 28.08], [6.16, 6.18, 28.06], [4.62, 3.86, 27.22], [1.53, 3.86, 27.22], [4.62, 6.18, 25.52], [1.53, 6.18, 25.52], [3.07, 3.86, 24.68], [6.16, 3.86, 24.66], [3.07, 6.18, 22.87], [6.16, 6.18, 22.85], [4.66, 3.93, 22.02], [1.49, 3.93, 22.03], [4.54, 6.18, 20.26], [1.5, 6.18, 20.26], [3.08, 3.64, 19.58], [6.17, 3.49, 19.17]], "relaxed_positions_A": [[0.01, 9.26, 7.03], [1.55, 1.54, 8.31], [0.0, 0.0, 9.95], [1.55, 1.54, 11.44], [0.0, 0.02, 13.04], [1.54, 1.54, 14.62], [0.0, 9.26, 16.2], [1.76, 1.54, 17.71], [0.01, 3.09, 7.03], [1.55, 4.63, 8.31], [0.0, 3.09, 9.95], [1.55, 4.63, 11.44], [0.0, 3.07, 13.04], [1.53, 4.61, 14.53], [6.18, 3.09, 16.2], [1.79, 4.99, 17.62], [0.01, 6.17, 7.03], [1.55, 7.72, 8.31], [0.0, 6.18, 9.95], [1.55, 7.72, 11.44], [0.0, 6.18, 12.96], [1.53, 7.75, 14.53], [0.0, 6.18, 15.96], [1.79, 7.37, 17.62], [3.1, 9.26, 7.03], [4.64, 1.54, 8.31], [3.09, 0.0, 9.95], [4.64, 1.54, 11.44], [3.09, 0.02, 13.01], [4.64, 1.54, 14.62], [3.09, 9.27, 16.07], [4.42, 1.54, 17.72], [3.1, 3.09, 7.03], [4.64, 4.63, 8.31], [3.09, 3.09, 9.95], [4.64, 4.63, 11.44], [3.09, 3.07, 13.01], [4.66, 4.61, 14.53], [3.09, 3.08, 16.07], [4.39, 4.98, 17.61], [3.1, 6.17, 7.03], [4.64, 7.72, 8.31], [3.09, 6.18, 9.95], [4.64, 7.72, 11.44], [3.09, 6.18, 12.91], [4.66, 7.75, 14.53], [3.09, 6.18, 15.73], [4.39, 7.37, 17.61], [3.07, 1.55, 33.33], [6.16, 1.55, 33.08], [4.58, 8.5, 32.46], [1.57, 8.5, 32.46], [4.58, 1.55, 30.7], [1.56, 1.54, 30.7], [3.07, 8.49, 29.91], [6.16, 8.49, 29.86], [3.07, 1.54, 28.11], [6.16, 1.54, 28.09], [4.62, 8.49, 27.25], [1.53, 8.49, 27.25], [4.62, 1.54, 25.56], [1.53, 1.54, 25.56], [3.08, 8.49, 24.72], [6.16, 8.49, 24.7], [3.08, 1.54, 22.92], [6.17, 1.54, 23.03], [4.67, 8.43, 22.07], [1.48, 8.44, 22.06], [4.71, 1.54, 20.58], [1.46, 1.54, 20.58], [3.09, 8.76, 19.63], [0.0, 8.85, 19.12], [3.07, 6.18, 33.33], [6.16, 6.18, 33.08], [4.58, 3.86, 32.46], [1.57, 3.86, 32.46], [4.58, 6.18, 30.7], [1.56, 6.18, 30.7], [3.07, 3.86, 29.91], [6.16, 3.86, 29.86], [3.07, 6.17, 28.11], [6.16, 6.18, 28.09], [4.62, 3.86, 27.25], [1.53, 3.86, 27.25], [4.62, 6.18, 25.56], [1.53, 6.18, 25.56], [3.08, 3.86, 24.72], [6.16, 3.86, 24.7], [3.07, 6.18, 22.84], [6.16, 6.18, 22.88], [4.67, 3.92, 22.07], [1.48, 3.92, 22.06], [4.55, 6.18, 20.25], [1.51, 6.18, 20.24], [3.09, 3.58, 19.63], [6.18, 3.5, 19.12]], "largest_force_eV_per_A": 0.049}, "run_times": ["structure search with the learned potential PET-MAD and D3 (96 atoms): 128 s on 16 vCPUs (Intel Xeon).", "r²SCAN+rVV10 relaxation of a slab in our DFT code, 5 runs (48 to 96 atoms): 49 to 1,001 s each on 16 vCPUs (AMD EPYC, Intel Xeon).", "r²SCAN+rVV10 single point of a slab in our DFT code, 5 runs (48 to 96 atoms): 71 to 836 s each on 16 vCPUs (AMD EPYC, Intel Xeon)."]}